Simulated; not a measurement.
{"title": "First ligand exchange, on Si(111), with one OH on each top Si atom: AlMe₃ monomer binds at O–H and loses Me as CH₄", "sort": "first ligand exchange", "process": "Steps of this sort occur in a precursor's half-cycle of atomic layer deposition. These molecules and this surface are one of many combinations that were calculated for comparison, and need not be a working process.", "equation": "O–H* + AlMe₃ → O–AlMe₂* + CH₄", "notation": "A star marks what is bound to the surface. Me is methyl. AlMe₃ arrives as a monomer. Such compounds can form dimers or chains, and the energies leave out what it takes to part those.", "surface": "Si(111), with one OH on each top Si atom", "molecules": ["AlMe₃, trimethylaluminium (TMA)", "CH₄, methane"], "series": [{"series": "on several surfaces: AlMe₃ monomer binds at X–H and loses Me as CH₄", "what_changes": "the surface", "here": "Si(111), with one OH on each top Si atom"}, {"series": "on Si(111), with one OH on each top Si atom: MMe₃ binds at O–H and loses Me as CH₄", "what_changes": "the central atom M", "here": "Al (monomer)"}], "method": {"slab": "The slab was cut from the bulk crystal, with 3 bilayers and an H-capped back. The lowest bilayer and its H are held. The best arrangements from annealing with the learned potential PET-MAD-S were at most 0.01 eV lower in DFT. The cell has r²SCAN+rVV10's own lattice constants. The full, ordered layer is an idealised ending. For this record DFT relaxed all but the 27 held atoms of the slab's 81 (Si₅₄H₁₈O₉), in a periodic cell of 11.53 by 11.53 Å at 120° (1.15 nm²) that is 27.5 Å high. Any DFT that went into making the slab beforehand, as for its lattice constants, was done in our DFT code, another plane-wave PAW code.", "dft": "Plane-wave PAW DFT in VASP 6.6.1, with a cutoff of 500 eV, a 2×2 mesh of k-points shifted from Γ by 0.5 and 0.5 of a step, Gaussian smearing of 0.01 eV and a dipole correction. Each gas is one molecule in a box, at the same cutoff. The PAW datasets are VASP's Al, C_GW_new, H_GW, O_GW_new and Si, whose projectors are applied in real space on slabs. Structures were converged on r²SCAN+rVV10's own forces, to 0.03 eV/Å unless a doubt says otherwise, by our optimiser, in which a learned potential only chooses the next point. Each energy is then a single point from a fresh start, with its total moment held at a whole number. Where a closed shell on a slab had orbitals that polarise easily, or a narrow gap, a start with opposed moments was tried too, and a triplet if that won, if the gap was narrow or, in r²SCAN+rVV10, if one atom had filled and empty levels close together. A molecule with a small gap was tried at other total moments. Other methods began from r²SCAN+rVV10's moments, and on a slab kept an open shell's total. The lowest state is given, and that search can miss a lower one. The values in HSE06-D3(BJ), rev-vdW-DF2 and RPBE are such single points on r²SCAN+rVV10's structures, and not those methods' own minima or saddles. RPBE has no dispersion term, so can put a state that dispersion binds, as it does a large adsorbed molecule, far too high. Short launches in RPBE start each run, seed its spins, and print the charges of r²SCAN+rVV10's orbitals, which they then hold still. Their energies and forces, of which VASP can warn, aren't used.", "search": "Paths were searched with the potential PET-MAD (PET-MAD-S 1.6, learned from r²SCAN without spin), with D3(BJ) added. From 4 choices of reacting atoms it relaxed 210 poses with the bonds half made, tried to climb from 30 of them to saddles, and drove the bonds from 20 other starts, and found 50 paths, repeats included. The choices were of these sorts: at an OH bonded to one Si, with that group's own hydrogen; at an OH bonded to one Si, with that group's own hydrogen, from a start that also touches an OH bonded to one Si. A second learned potential made 153 further searches for saddles and relaxed 200 poses of the adsorbed gas. 8 of the lowest paths were then tried in DFT. The record gives one that runs downhill from the gas if there is one, and otherwise the lowest, preferring those without side reactions. Each saddle has a negative curvature in DFT, and was followed down on both sides. A lower path, or another reaction altogether, may exist. Any barrier between the gas and the path's start wasn't searched for in DFT.", "clusters": "A value “on a cluster” is the slab's in HSE06-D3(BJ), plus the named method's less HSE06-D3(BJ)'s on C3H17AlO2Si3, which is cut from each structure around the reacting atoms, with H on its 6 cut bonds. A gas is its own cluster. Those runs are PySCF's, all-electron and scalar-relativistic (X2C), with density fitting and no counterpoise correction. The functionals are in x2c-TZVPPall with added diffuse functions, and the VV10 and rVV10 terms are evaluated on densities that were converged without them. CCSD(T) is on restricted Hartree–Fock orbitals in x2c-TZVPPall, with a frozen core, and without the empty natural orbitals that MP2 and HSE06 hardly fill. MP2 adds those orbitals and the step to x2c-QZVPPall with diffuse functions, without extrapolating. Whatever the cluster leaves out, such as most of a molecule's binding by dispersion, stays the hybrid's. As a test of the cut, the change from r²SCAN+rVV10 to HSE06-D3(BJ) in the barrier differs by 0.05 eV between cluster and slab, or 10% of that value. In six other cases, ωB97M-V's values on a cluster lay a mean 0.07 eV (6%) from its values on the whole slab in our DFT code, mostly binding more, and 0.19 eV (25%) for one adsorption.", "zero_point_terms": "They are harmonic, from the vibrations of 16 atoms at and around the reacting bonds, with all the others held. Each is for r²SCAN+rVV10's own states, and needn't suit a method whose value is between others. DFT's are from central differences of 0.03 Å, which soften the turning of an X–H, so that a free H₂'s or HF's reads up to about 200i cm⁻¹. "}, "known_errors": ["This sort of step missed our check against measurements. Against 4 measured apparent activation energies, of silanes with silica's OH and of water with Al–CH₃, with zero-point terms added, r²SCAN+rVV10 was off by 0.27 eV on average (31% of their mean size), and too low in 2. On the same structures the error was 0.26 eV (30%) in HSE06-D3(BJ), 0.28 eV (33%) in rev-vdW-DF2, 0.48 eV (56%) in RPBE. Of 5 differences over 0.3 eV between those cases, r²SCAN+rVV10 had the right sign in 3, and was off by 0.45 eV (55%) on average. One reference was measured in supercritical CO₂, and one is our slope through two measured rates. No barrier of a metal precursor, or on a nitride, was checked. As a rough test of energies, one molecule's ligand exchanges in r²SCAN+rVV10 released this share of a whole cycle's measured heat, which includes the film's condensation: 72% for Al₂O₃. These checks, and any counts of repeated searches, are from calculations in our DFT code, another code. On our DFT code's structures for 81 cases, VASP's barriers and energies differed from that code's by a mean 0.016 eV in r²SCAN+rVV10 (1.4% of their mean size), by 0.009 eV or less in HSE06-D3(BJ) and RPBE (under 1%), and by 0.031 eV in rev-vdW-DF2 (3%). In the 38 quickest of 64 cases that were repeated whole, r²SCAN+rVV10's values differed by a median 0.013 eV (1%). But three of those searches ended with another path or site, and had values up to fourfold, or 1.5 eV, apart.", "In 97 random steps of this kind, searched with one potential, a second search with twice the tries found a path more than 0.1 eV lower, or one with no barrier, in 16, where barriers averaged 0.9 eV. Three slower ones hadn't ended, and neither search can find a mechanism that wasn't among its routes.", "In our DFT code, a finer k-mesh moved barriers and reaction energies by under 0.01 eV on average (under 1%), and by 0.17 eV at most.", "Energies are electronic ones, extrapolated to no smearing, with no zero-point, thermal or entropy terms and no spin–orbit coupling. They hold for this slab and coverage, and the slab's size wasn't varied for this case."], "doubts": ["Some of these results are doubtful; see the notes after them."], "reacting_bonds": {"site_and_mechanism": "at an OH bonded to one Si, with that group's own hydrogen", "bonds_to_form": ["H73–C87", "Al82–O72"], "bonds_to_break": ["O72–H73", "Al82–C87"]}, "outcome": "One saddle was found on the path.", "values": [{"quantity": "barrier", "definition": "The energy of the saddle less that of the adsorbed complex. The path itself starts 0.04 eV above the latter, and no barrier between those two was calculated.", "eV": {"r²SCAN+rVV10": 0.48, "CCSD(T) on a cluster": 0.61, "HSE06-D3(BJ)": 0.46, "rev-vdW-DF2": 0.47, "RPBE": 0.3, "ωB97M-V on a cluster": 0.61}, "agreement": "The slab's 3 methods with dispersion span 0.02 eV, or 4% of r²SCAN+rVV10's value.", "zero_point_term_to_add_eV": {"r²SCAN+rVV10": -0.1}}, {"quantity": "saddle's energy from the gas", "definition": "The energy of the saddle less that of the reactants apart. It's negative where the saddle lies below the gas's level.", "eV": {"r²SCAN+rVV10": -0.73, "CCSD(T) on a cluster": -0.56, "HSE06-D3(BJ)": -0.68, "rev-vdW-DF2": -0.62, "RPBE": 0.3, "ωB97M-V on a cluster": -0.55}, "agreement": "The slab's 3 methods with dispersion agree on the sign, and span 0.11 eV, or 15% of r²SCAN+rVV10's value. RPBE, without dispersion, has the opposite sign to r²SCAN+rVV10.", "zero_point_term_to_add_eV": {"r²SCAN+rVV10": -0.01}}, {"quantity": "reverse barrier", "definition": "The energy of the saddle less that of the path's end.", "eV": {"r²SCAN+rVV10": 1.48, "CCSD(T) on a cluster": 1.68, "HSE06-D3(BJ)": 1.48, "rev-vdW-DF2": 1.46, "RPBE": 1.62, "ωB97M-V on a cluster": 1.65}, "agreement": "The slab's 3 methods with dispersion span 0.02 eV, or 1% of r²SCAN+rVV10's value.", "zero_point_term_to_add_eV": {"r²SCAN+rVV10": -0.1}}, {"quantity": "adsorption energy", "definition": "The energy of the adsorbed complex less that of the reactants apart. It's negative where the gas binds, before it reacts. Only places near the reacting sites were searched.", "eV": {"r²SCAN+rVV10": -1.2, "CCSD(T) on a cluster": -1.17, "HSE06-D3(BJ)": -1.14, "rev-vdW-DF2": -1.09, "RPBE": 0.01, "ωB97M-V on a cluster": -1.16}, "agreement": "The slab's 3 methods with dispersion agree on the sign, and span 0.11 eV, or 9% of r²SCAN+rVV10's value.", "zero_point_term_to_add_eV": {"r²SCAN+rVV10": 0.09}}, {"quantity": "reaction energy", "definition": "The energy of the products apart less that of the reactants apart. It's negative where the step releases energy. The surface after was relaxed from this path's end, and may not be in its lowest form.", "eV": {"r²SCAN+rVV10": -2.44, "CCSD(T) on a cluster": -2.48, "HSE06-D3(BJ)": -2.33, "rev-vdW-DF2": -2.29, "RPBE": -1.58, "ωB97M-V on a cluster": -2.41}, "agreement": "The slab's 3 methods with dispersion agree on the sign, and span 0.15 eV, or 6% of r²SCAN+rVV10's value. RPBE, without dispersion, has the same sign as r²SCAN+rVV10.", "zero_point_term_to_add_eV": {"r²SCAN+rVV10": 0.07}}, {"quantity": "reaction energy to the lowest product found", "definition": "The same equation's energy, to the lowest product of a separate search over sites and conformers, which a learned potential proposed and DFT relaxed. No path to that product was calculated. This case's series take this value. Its route or site, before it relaxed: at an OH bonded to one Si, with that group's own hydrogen, from a start that also touches an OH bonded to one Si. In it O68 is bonded to H69, Si48 and Al82; O70 is bonded to Si49 and Al82; Al82 is bonded to O70, C91, C83 and O68.", "eV": {"r²SCAN+rVV10": -2.51, "HSE06-D3(BJ)": -2.39, "rev-vdW-DF2": -2.35, "RPBE": -1.61}, "agreement": "The slab's 3 methods with dispersion agree on the sign, and span 0.16 eV, or 6% of r²SCAN+rVV10's value. RPBE, without dispersion, has the same sign as r²SCAN+rVV10."}, {"quantity": "reaction energy before anything leaves", "definition": "The energy of the path's end less that of the reactants apart.", "eV": {"r²SCAN+rVV10": -2.21, "CCSD(T) on a cluster": -2.24, "HSE06-D3(BJ)": -2.16, "rev-vdW-DF2": -2.08, "RPBE": -1.31, "ωB97M-V on a cluster": -2.2}, "agreement": "The slab's 3 methods with dispersion agree on the sign, and span 0.13 eV, or 6% of r²SCAN+rVV10's value. RPBE, without dispersion, has the same sign as r²SCAN+rVV10.", "zero_point_term_to_add_eV": {"r²SCAN+rVV10": 0.09}}, {"quantity": "desorption energy of what leaves", "definition": "The energy of the products apart less that of the path's end. It includes the surface's relaxation afterwards, and no barrier to it was searched for.", "eV": {"r²SCAN+rVV10": -0.23, "CCSD(T) on a cluster": -0.24, "HSE06-D3(BJ)": -0.17, "rev-vdW-DF2": -0.21, "RPBE": -0.27, "ωB97M-V on a cluster": -0.21}, "agreement": "The slab's 3 methods with dispersion agree on the sign, and span 0.06 eV, or 26% of r²SCAN+rVV10's value. RPBE, without dispersion, has the same sign as r²SCAN+rVV10.", "zero_point_term_to_add_eV": {"r²SCAN+rVV10": -0.02}}], "rate_constants": {"about": "log₁₀ of rates in s⁻¹ over one saddle at one site, by harmonic transition-state theory. Each takes its method's energies, and r²SCAN+rVV10's quantum vibrations of the atoms that the zero-point terms cover, with those under 50 cm⁻¹ raised to that. The spread is that of the methods with dispersion. It isn't the whole error, since tunnelling, other paths, anharmonic motion and the other atoms' entropy are left out. None is given where a barrier is too low for the theory, or from a molecule that the method binds by under 3kT. They haven't been checked against measurements, and aren't rates of growth or etching.", "tables": [{"of": "From the gas over the saddle. It's for a free site and an ideal gas at 1 Torr, and holds while adsorbed molecules mostly desorb again. None is given where they would mostly fill the site.", "rates": [{"celsius": 300, "log10_per_second": {"r²SCAN+rVV10": null, "CCSD(T) on a cluster": 4.0, "HSE06-D3(BJ)": null, "rev-vdW-DF2": 4.6, "RPBE": -3.6, "ωB97M-V on a cluster": 3.9}}, {"celsius": 400, "log10_per_second": {"r²SCAN+rVV10": 4.5, "CCSD(T) on a cluster": 3.3, "HSE06-D3(BJ)": 4.2, "rev-vdW-DF2": 3.8, "RPBE": -3.2, "ωB97M-V on a cluster": 3.2}, "spread_in_decades": 1.3}]}, {"of": "From the adsorbed complex over the saddle. The molecule can desorb instead, so this doesn't rank gases by how readily they react.", "rates": [{"celsius": 100, "log10_per_second": {"r²SCAN+rVV10": 7.6, "CCSD(T) on a cluster": 5.7, "HSE06-D3(BJ)": 7.8, "rev-vdW-DF2": 7.7, "RPBE": null, "ωB97M-V on a cluster": 5.8}, "spread_in_decades": 2.1}, {"celsius": 200, "log10_per_second": {"r²SCAN+rVV10": 8.7, "CCSD(T) on a cluster": 7.2, "HSE06-D3(BJ)": 8.8, "rev-vdW-DF2": 8.8, "RPBE": null, "ωB97M-V on a cluster": 7.3}, "spread_in_decades": 1.6}, {"celsius": 300, "log10_per_second": {"r²SCAN+rVV10": 9.4, "CCSD(T) on a cluster": 8.2, "HSE06-D3(BJ)": 9.5, "rev-vdW-DF2": 9.5, "RPBE": null, "ωB97M-V on a cluster": 8.2}, "spread_in_decades": 1.3}, {"celsius": 400, "log10_per_second": {"r²SCAN+rVV10": 9.9, "CCSD(T) on a cluster": 8.9, "HSE06-D3(BJ)": 10.0, "rev-vdW-DF2": 10.0, "RPBE": null, "ωB97M-V on a cluster": 8.9}, "spread_in_decades": 1.1}]}]}, "notes": ["HSE06-D3(BJ)'s exact exchange is on VASP's coarser grid (PRECFOCK = Fast). "], "states": {"about": "All of these are r²SCAN+rVV10's, unless a key names another method. An atom's number is its place in the cell, and a bonded neighbour is any atom within about 1.3 times the sum of the covalent radii, which at a saddle can be a mere contact. Energies count from the surface before the step, with any arriving gas far away. An imaginary wavenumber is from DFT's curvature along a direction that the optimiser's model gave, so its size is roughly a lower limit. Stiff vibrations are the harmonic ones above 1300 cm⁻¹, of the atoms around the reacting bonds alone. A slab's gap and edges are those of the whole thin slab at its k-points, surface states and underside included, so they aren't the material's own. Those points omit Γ, so they can overstate even the slab's gap, and serve only to compare states. Where a molecule has no bound empty level, its LUMO is a state of its box. The dipole is the whole cell's, and is positive where its positive end is on top. Bader's charges are left out where their basins were doubtful, and on a slab with covalent bonds between like atoms, where their signs can mislead. Hirshfeld's are on another scale, and are usually several times smaller. ", "in_order": [{"state": "the surface before the step", "is": "a minimum", "lengths_Å": {"O72–H73": 0.96}, "stiff_vibrations_per_cm": [3773], "bonded_neighbours_Å": {"O72": "H73 0.96, Si50 1.67", "H73": "O72 0.96"}, "hirshfeld_charges_e": {"O72": -0.3, "H73": 0.16}, "gap_eV": {"r²SCAN+rVV10": 1.3, "HSE06-D3(BJ)": 1.74}, "band_edges_from_the_vacuum_eV": {"r²SCAN+rVV10": {"highest_filled": -4.56, "lowest_empty": -3.25}, "HSE06-D3(BJ)": {"highest_filled": -4.91, "lowest_empty": -3.17}}, "dipole_e_Å": 0.24}, {"state": "the arriving gas", "is": "a molecule of AlC₃H₉", "lengths_Å": {"Al82–C87": 1.95}, "bonded_neighbours_Å": {"Al82": "C87 1.95, C83 1.95, C91 1.95", "C87": "H88 1.09, H89 1.10, H90 1.10, Al82 1.95"}, "hirshfeld_charges_e": {"Al82": 0.58, "C87": -0.28}, "homo_lumo_gap_eV": {"r²SCAN+rVV10": 5.73, "HSE06-D3(BJ)": 6.39}}, {"state": "the adsorbed complex", "is": "a minimum off the path, the lowest that was found with the gas whole, which may lie at another site", "energy_eV": -1.2, "lengths_Å": {"Al82–C87": 1.98, "Al82–O70": 1.96, "Al82–H71": 2.39}, "bonded_neighbours_Å": {"O70": "H71 0.99, Si49 1.73, Al82 1.96", "H71": "O70 0.99", "Al82": "O70 1.96, C83 1.97, C91 1.98, C87 1.98", "C87": "H88 1.09, H89 1.10, H90 1.10, Al82 1.98"}, "hirshfeld_charges_e": {"O70": -0.21, "H71": 0.13, "Al82": 0.43, "C87": -0.27}, "gap_eV": {"r²SCAN+rVV10": 1.31, "HSE06-D3(BJ)": 1.75}, "dipole_e_Å": -0.23, "other_bonds_since_the_reactants": "O70–Al82 formed"}, {"state": "the path's start", "is": "a minimum", "energy_eV": -1.16, "lengths_Å": {"H73–C87": 2.61, "Al82–O72": 1.97, "O72–H73": 0.99, "Al82–C87": 1.97}}, {"state": "the saddle", "is": "a saddle", "energy_eV": -0.73, "lengths_Å": {"H73–C87": 1.54, "Al82–O72": 1.88, "O72–H73": 1.15, "Al82–C87": 2.08}, "angles_deg": {"O72–H73–C87": 150, "Al82–C87–H73": 58, "H73–O72–Al82": 69, "C87–Al82–O72": 82}, "imaginary_wavenumber_per_cm": 1019, "bonded_neighbours_Å": {"O72": "H73 1.15, Si50 1.68, Al82 1.88", "H73": "O72 1.15, Al82 1.83", "Al82": "H73 1.83, O72 1.88, C91 1.96, C83 1.96, C87 2.08", "C87": "H90 1.09, H88 1.10, H89 1.10, Al82 2.08"}, "hirshfeld_charges_e": {"O72": -0.26, "H73": 0.1, "Al82": 0.47, "C87": -0.23}, "gap_eV": {"r²SCAN+rVV10": 1.3, "HSE06-D3(BJ)": 1.74}, "dipole_e_Å": 0.11}, {"state": "the path's end", "is": "a minimum", "energy_eV": -2.21, "lengths_Å": {"H73–C87": 1.09, "Al82–O72": 1.7, "O72–H73": 2.52, "Al82–C87": 2.94}, "bonded_neighbours_Å": {"O72": "Si50 1.63, Al82 1.70", "H73": "C87 1.09", "Al82": "O72 1.70, C91 1.95, C83 1.95", "C87": "H90 1.09, H88 1.09, H73 1.09, H89 1.09"}, "hirshfeld_charges_e": {"O72": -0.36, "H73": 0.04, "Al82": 0.55, "C87": -0.15}, "gap_eV": {"r²SCAN+rVV10": 1.29, "HSE06-D3(BJ)": 1.73}, "dipole_e_Å": 0.34}, {"state": "the surface after the step", "is": "a minimum", "lengths_Å": {"Al82–O72": 1.75}, "bonded_neighbours_Å": {"O72": "Si50 1.62, Al82 1.75", "Al82": "O72 1.75, O70 2.01, C83 1.96, C91 1.98"}, "hirshfeld_charges_e": {"O72": -0.37, "Al82": 0.48}, "gap_eV": {"r²SCAN+rVV10": 1.28, "HSE06-D3(BJ)": 1.72}, "band_edges_from_the_vacuum_eV": {"r²SCAN+rVV10": {"highest_filled": -4.94, "lowest_empty": -3.66}, "HSE06-D3(BJ)": {"highest_filled": -5.29, "lowest_empty": -3.57}}, "dipole_e_Å": -0.02, "other_bonds_since_the_reactants": "O70–Al82 formed"}, {"state": "the leaving gas", "is": "a molecule of CH₄", "lengths_Å": {"H73–C87": 1.09}, "bonded_neighbours_Å": {"H73": "C87 1.09", "C87": "H90 1.09, H88 1.09, H73 1.09, H89 1.09"}, "hirshfeld_charges_e": {"H73": 0.04, "C87": -0.16}, "homo_lumo_gap_eV": {"r²SCAN+rVV10": 9.67, "HSE06-D3(BJ)": 10.15}}]}, "structures": {"about": "Positions in Å of the reacting groups and the atoms that hold them, with the vacuum along +z. The slab is periodic in its plane, so two bonded atoms may be printed a cell apart. The minima and saddles are r²SCAN+rVV10's.", "the path's start": "Si50 5.71 7.82 14.52; O72 5.46 8.14 16.20; H73 5.03 9.02 16.31; Al82 5.61 7.51 18.07; C83 7.39 6.66 18.19; H84 7.32 5.62 18.54; H85 8.02 7.17 18.93; H86 7.98 6.70 17.27; C87 5.38 9.30 18.88; H88 6.07 10.04 18.46; H89 5.58 9.27 19.96; H90 4.36 9.69 18.77; C91 4.10 6.26 18.36; H92 3.60 6.50 19.31; H93 3.30 6.36 17.60; H94 4.42 5.22 18.45", "the saddle": "Si50 5.77 7.74 14.55; O72 5.75 7.72 16.23; H73 5.74 8.62 16.94; Al82 5.75 7.14 18.02; C83 7.45 6.32 18.55; H84 7.38 5.24 18.71; H85 7.76 6.73 19.52; H86 8.29 6.54 17.87; C87 5.68 9.19 18.37; H88 6.11 10.04 17.82; H89 6.29 9.13 19.28; H90 4.66 9.48 18.66; C91 4.09 6.27 18.58; H92 3.80 6.66 19.57; H93 3.23 6.48 17.93; H94 4.18 5.18 18.72", "the path's end": "Si50 5.77 7.71 14.59; O72 5.77 7.59 16.22; H73 5.45 9.55 17.77; Al82 5.77 7.04 17.83; C83 7.47 6.58 18.66; H84 7.52 5.49 18.82; H85 7.58 7.03 19.65; H86 8.33 6.88 18.06; C87 5.53 9.79 18.84; H88 6.01 10.77 18.90; H89 6.16 9.09 19.39; H90 4.54 9.82 19.28; C91 4.07 6.59 18.66; H92 3.96 7.08 19.64; H93 3.20 6.87 18.05; H94 4.01 5.51 18.86"}, "notes_on_the_results": {"doubts": ["The products apart lie below the path's end, so the surface or the molecule has rearranged, and the desorption energy is no plain binding energy."]}, "run_times": ["search for the step's paths with the learned potential PET-MAD and D3(BJ) (94 atoms): 2,587 s on 16 vCPUs (AMD EPYC).", "first guesses at the step's saddles with the learned potential PET-MAD and D3(BJ) (94 atoms): 379 s on 16 vCPUs (AMD EPYC).", "searches for saddles and their ends with a learned potential, and not DFT, 3 runs (94 atoms): 37 to 166 s each on one shared H100.", "relaxations with a learned potential, and not DFT, 2 runs (89 to 94 atoms): 32 to 42 s each on one shared H100.", "checks of the proposed structures with the learned potential PET-MAD and D3(BJ), 2 runs (94 atoms): 46 to 173 s each on 8 vCPUs (AMD EPYC, Intel Xeon).", "search for the lowest product with the learned potential PET-MAD and D3(BJ) (94 atoms): 716 s on 16 vCPUs (AMD EPYC).", "single points of a molecule or a capped cluster in HSE06-D3(BJ), ωB97M-V, r²SCAN+rVV10, in a triple-zeta basis, in PySCF, 7 runs (5 to 26 atoms): 9 to 184 s each on 8 vCPUs (AMD EPYC, Intel Xeon).", "CCSD(T) of a molecule or a capped cluster in a triple-zeta basis, with MP2 in a quadruple-zeta one, in PySCF, 3 runs (5 to 13 atoms): 10 to 125 s each on 8 vCPUs (AMD EPYC).", "CCSD(T) of a molecule or a capped cluster in a triple-zeta basis, with MP2 in a quadruple-zeta one, in PySCF, 4 runs (21 to 26 atoms): 384 to 715 s each on 16 vCPUs (AMD EPYC)."]}